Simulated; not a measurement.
{"formula": "Rb3AgF7", "space_group": "P4/mbm", "property": "effective masses", "method": {"name": "r²SCAN without spin–orbit coupling or phonons, as the bare bands' conductivity masses, averaged over each edge's carriers at 300 K", "program": "The DFT code and BoltzTraP2 26.3.1"}, "notes": ["A carrier's mass is the harmonic mean over directions.", "The distance to the next band is the least at one k-point, among the states within 0.1 eV of the edge.", "Spin–orbit coupling splits a degenerate valence top, and can make the holes' density-of-states mass lighter.", "The moments are held in their order, which a real crystal may have lost at 300 K. Another order, even of nearly the same energy, can halve or double a heavy mass.", "Values are capped at 50 mₑ. A heavier mass is only rough, and the interpolation's noise can make it far too light.", "The remaining notes are on the crystal's structure and ground state.", "r²SCAN can choose the wrong magnetic order, or give one to a crystal that really has none."], "caution": "Some of these results are doubtful; see the notes after them.", "values": {"electron_mass_mₑ": "over 50", "electron_masses_by_direction_mₑ": {"in the ab plane": "over 50", "along c": "over 50"}, "electron_density_of_states_mass_mₑ": 24, "effective_density_of_conduction_states_at_300_K_per_cm3": 3e+21, "distance_to_the_next_conduction_band_of_its_spin_eV": 0.0, "hole_mass_mₑ": 6.9, "hole_masses_by_direction_mₑ": {"in the ab plane": 4.8, "along c": "over 50"}, "hole_density_of_states_mass_mₑ": 23, "effective_density_of_valence_states_at_300_K_per_cm3": 2.8e+21, "distance_to_the_next_valence_band_of_its_spin_eV": 0.0}, "structure": {"cell": {"a": 8.029, "c": 6.143}, "sites": [["Rb", "2a", 0, 0, 0], ["Rb", "4h", 0.1823, 0.6823, 0.5], ["Ag", "2d", 0, 0.5, 0], ["F", "2b", 0, 0, 0.5], ["F", "4g", 0.1672, 0.6672, 0], ["F", "8k", 0.3779, 0.8779, 0.2383]], "relaxed_in": "r²SCAN", "starting_structure": "a calculated one from the Alexandria database"}, "ground_state": {"method": "r²SCAN", "program": "dft", "energy_above_hull_meV_per_atom": 12, "magnetic_order": "antiferromagnetic"}, "notes_on_the_results": {"notes": ["Electrons: 230 mₑ in the ab plane and 2400 along c, with a harmonic mean of 320. Their density-of-states mass, with all bands and valleys, is 24.2 mₑ. Two bands of one spin meet at the edge, to within 5 meV.", "Holes: 4.84 mₑ in the ab plane and 54 along c, with a harmonic mean of 6.95. Their density-of-states mass, with all bands and valleys, is 22.9 mₑ. Two bands of one spin meet at the edge, to within 5 meV.", "The gap of these bands, 0.13 eV, is well under HSE06's, 1.24, so their edges may be other states than the real ones, or have other shapes.", "The magnetic cell is twice as large as the crystal's primitive cell. That folds the bands, so the next band can be the same one, brought from another wavevector.", "The remaining notes are on the crystal's structure and ground state.", "Without a U, the gap in r²SCAN of a compound with moments on an open d shell can be several times too narrow."], "on_the_method": {"known_error": "We have no test on magnets or on bands as narrow as its electrons' and holes', whose masses depend strongly on the functional, and whose real carriers often hop as small polarons."}}, "run_times": {"this_property": ["r²SCAN single point with band energies, 8 runs (44 atoms, 108 k-points, spin-polarised): from 24 s (bands at 1 k-point) to 6.5 min (bands at 160 k-points) on 16 vCPUs, summing to 25 min.", "BoltzTraP2, band interpolation and Boltzmann transport (44 atoms, 32 bands, 309 irreducible k-points): 7 s on 4 vCPUs (AMD EPYC).", "Together these used 6.7 vCPU-hours."]}}